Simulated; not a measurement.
{"formula": "Sr2CuGe3", "space_group": "Fmmm", "property": "optical response and colour of a metal", "method": {"name": "r²SCAN", "program": "dft", "known_error": "In our tests on 21 metals, its reflectance near 633 nm missed the measured one by 4 percentage points in the median, but by 19 to 28 in copper, TiN and AuAl₂, and in an earlier test by 38 in VN."}, "notes": ["The spectrum is that of independent particles, without local fields or spin–orbit coupling. The free electrons' damping isn't calculated, but taken as 0.1 eV. The transitions between bands are smeared by 0.1 eV, and their lifetimes, which would smooth peaks and dips, are left out.", "A reflectance is a flat surface's at normal incidence, and the colour is that of its mirror reflection in daylight. They and ε are means over polarisations. The film is free-standing and has that mean ε, and the sunlight is AM1.5G. The sphere is far smaller than the wavelength, and a value for a range is a mean over photon energy.", "The lowest plasmon is taken as the first energy at which ε₁ rises through zero with an ε₂ under 2, or under 5 if that zero is sharp. The strongest peak of energy loss can lie far higher. Over 8 eV ε₁ often grazes zero, so the plasmon can be many eV wide, and another zero could have counted. Its energy hasn't been tested against measurement."], "values": {"unscreened_plasma_energy_of_free_electrons_eV": 1.74, "least_unscreened_plasma_energy_over_polarisations_eV": 1.36, "polarisation_of_plasmon_and_onset": "along a", "lowest_plasmon_eV": 12.99, "interband_onset_eV": null, "reflectance_percent": {"450 nm": 46, "550 nm": 43, "633 nm": 42, "650 nm": 42}, "permittivity_at_633_nm": {"ε1": 11, "ε2": 18}, "interband_ε2": {"0.5 eV": 16, "0.75 eV": 18, "1 eV": 14, "1.25 eV": 13, "1.5 eV": 11, "2 eV": 18, "3 eV": 12, "5 eV": 7.2}, "colour_CIELAB": {"L*": 72, "a*": -1, "b*": -2, "C*": 2}, "sunlight_absorbed_by_an_opaque_piece_percent": 57, "daylight_through_a_10_nm_film_percent": 26, "width_of_hyperbolic_range_eV": 0.0, "absorption_of_a_small_sphere_in_water_um2_per_um3": {"400 to 700 nm": 11, "700 to 1350 nm": 5.4}, "mean_interband_ε2_from_800_to_2500_nm": 14}, "structure": {"cell": {"a": 8.431, "b": 9.311, "c": 14.602}, "sites": [["Sr", "8f", 0.25, 0.25, 0.25], ["Sr", "8h", 0, 0.2432, 0], ["Cu", "8i", 0, 0, 0.3334], ["Ge", "8i", 0, 0, 0.1705], ["Ge", "16n", 0.2427, 0, 0.4151]], "relaxed_in": "r²SCAN", "starting_structure": "a calculated one, made by putting other elements into a structure from the Materials Project or the Crystallography Open Database and relaxing it with the learned potential PET-OMat"}, "ground_state": {"method": "r²SCAN", "program": "dft", "energy_above_hull_meV_per_atom": 0, "magnetic_order": "none"}, "notes_on_the_results": {"notes": ["The free electrons' plasma energy is 1.74 eV (1.9 along a, 1.4 along b and 1.9 along c). The plasmon is given for light polarised along a, where the crystal conducts best. That polarisation's ε₁ first rises through zero at 0.37 eV, but with an ε₂ of 29 that is too damped to count as a plasmon. The lowest zero that is sharp, or has little loss, is the plasmon at 12.99 eV.", "Up to 8 eV, the mean ε₂ of the transitions between bands has local peaks of 19 at 0.8 eV and 18 at 2.0 eV. For light polarised along a, the ε₂ of the transitions between bands is already over 1 at 0.3 eV, the lowest energy that is looked at, so no onset is given. A clear window, in which it stays under 1 just above the plasmon, is looked for only where the plasmon lies under 5 eV.", "At 633 nm, by axis, ε is 12 + 23i along a, 6.0 + 4.1i along b and 14 + 25i along c. Depending on the polarisation, it reflects 52% along a, 23% along b and 53% along c, a contrast of 29 points by the unrounded values.", "The absorption of a small sphere of it in water has no strong, clear peak between 0.5 and 5 eV, but rises to 64 μm² per μm³ by 5 eV. The sphere's plasmon needs ε₁ near −3.5 and a small ε₂.", "From 3.21 eV to 6.65 eV, ε₁ is negative for one polarisation and positive for another, and that is the widest of several such stretches. But to count as hyperbolic it has to be larger in size than ε₂ in both, and no such range is 0.05 eV wide. Within that stretch it comes nearest at 4.04 eV, where ε is −3.5 + 9.4i along a, 3.5 + 8.9i along b and −3.0 + 10i along c."]}, "run_times": {"this_property": ["r²SCAN single point with independent-particle optics (12 atoms, 200 k-points, 100-point k-mesh for the optics, 182 bands, k·p interpolation between the k-points): 2.4 min on 4 vCPUs (AMD EPYC)."]}}